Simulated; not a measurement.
{"formula": "Ba4RhSbO8", "space_group": "Cmmm", "property": "point defect", "of": {"defect": "K on Ba's site", "site": ["Ba", "4j", 0, 0.144, 0.5]}, "method": {"name": "r²SCAN supercell at one k-point, searched from several starting structures in PBEsol, relaxed in VASP, given its energies by single points in our DFT code, corrected for its size, and set against HSE06's band edges", "program": "VASP 6.6.1 for the supercells' structures, with our DFT code for their energies, our DFT code for the band edges and the permittivity, and pydefect 0.10.1 for the correction", "known_error": "Twenty-four acceptors' levels were 0.26 eV from measured ones on average, and mostly too deep; formation energies were 0.5 eV off for Schottky and Frenkel pairs, nearly all in halides, and a like calculation of neutral oxygen vacancies was 0.8 eV off. All those tests but the oxygen vacancies' had VASP's energies for the supercells, and not our DFT code's. The cells weren't relaxed again in our DFT code, which would usually change the energies only slightly."}, "notes": ["Charges from +1 to −1 were calculated, in a supercell of 84 atoms whose images lie 11.5 Å apart. There, at one mean-value k-point, away from Γ, VASP relaxed nine defect structures with PBEsol, and then, with r²SCAN, the best at each charge that the defect held. A relaxation stops, often at its first step in the second functional, once it is predicted to gain under 4 meV more in the first or 8 meV in the second, and that gain is counted. One that runs out of steps may have up to 50 meV left. The size correction (after Kumagai and Oba) uses a static permittivity of 12.8 to 15.8 by axis. Of two sites it is on the one that is lowest at a charge of −1, by 0.20 eV in PBEsol. Its other charges were started only there, and on another site its levels may differ.", "Only the nearest neighbours are listed, so longer bonds may be left out."], "caution": "Some of these results are doubtful; see the notes after them.", "values": {"host_band_gap_eV": 1.84, "stable_charges": [0, -1], "further_charges_may_be_stable": true, "transition_levels": [{"charges": "0/-1", "above_valence_band_eV": null, "below_conduction_band_eV": null}], "formation_energy_with_fermi_level_at_valence_band_top_eV": {"0": null, "-1": 1.71}, "formation_energy_with_fermi_level_in_mid_gap_eV": 0.79, "growth_for_these_energies": {"favours_the_defect": "most", "chemical_potentials_from_elements_at_0_K_eV": {"K": -1.73, "Ba": -4.08}, "in_equilibrium_with": ["elemental Rh", "solid Ba₉Rh₈O₂₄ from the Materials Project", "solid Ba₄Sb₂O₉ (structure by analogy)", "solid KBa₃SbO₆ (structure by analogy)"]}}, "structure": {"cell": {"a": 5.76, "b": 13.321, "c": 5.76}, "sites": [["Ba", "4i", 0, 0.3535, 0], ["Ba", "4j", 0, 0.144, 0.5], ["Rh", "2a", 0, 0, 0], ["Sb", "2c", 0.5, 0, 0.5], ["O", "4i", 0, 0.158, 0], ["O", "4j", 0, 0.3509, 0.5], ["O", "8o", 0.2535, 0, 0.2576]], "relaxed_in": "r²SCAN", "starting_structure": "a guess, made by putting other elements into another crystal's structure, and relaxing or resizing it with learned potentials"}, "ground_state": {"method": "r²SCAN", "program": "our DFT code", "energy_above_hull_meV_per_atom": 0, "magnetic_order": "none"}, "notes_on_the_results": {"notes": ["Aligned by the mean electrostatic potential, HSE06's valence-band top lies 0.99 eV below r²SCAN's, and its conduction-band bottom 0.44 eV above r²SCAN's, whose gap is 0.42 eV with the supercell's settings. These values leave out spin–orbit coupling, which narrows the ground state's gap by 0.02 eV. Unless it is said below, a deep level stays put while those edges move, so its depth changes by that edge's shift.", "The formation energies and levels are from single points in our DFT code with r²SCAN, at the same k-point, on the structures that VASP relaxed: the perfect cell's and the defect's at a charge of −1. The elements' energies are our DFT code's too, as the chemical potentials are. The structures, the spins, the orbitals that decide which states count and the band masses are VASP's. So are r²SCAN's own gap and band edges above.", "The level (0/−1) isn't settled: at a charge of 0, not every starting structure settled in the search for a distortion that traps its hole. It isn't known whether the defect can turn positive.", "At a charge of −1, it has 9 O at 2.78 to 2.96 Å, where Ba had 9 O at 2.76 to 2.89 Å.", "These further numbers aren't settled. With a calculated band mass of 2.2 free-electron masses, a hydrogen-like model would bind the hole at a charge of 0 by roughly 0.14 eV.", "These numbers aren't settled, and are only for information. With the Fermi level at the valence-band top, the formation energy came out at 1.57 eV or less at a charge of 0. A bound isn't a run's energy, but that of the next charge with a weakly bound carrier added.", "O₂ is taken as no richer than at 1000 K and 1 bar, and all else is at 0 K. With the Fermi level less than 0.13 eV below the conduction-band bottom its energy is below zero, so it would form until it had pushed the Fermi level back.", "The remaining notes are on the crystal's structure and ground state.", "In our tests on compounds of Rh, Ir, Pd, Pt or Au with oxygen or a halogen, so narrow a gap in r²SCAN was typically 45 to 65% narrower than HSE06's, which may itself be too wide."]}, "run_times": {"this_property": ["Our DFT code, r²SCAN single point (14 atoms, 48 k-points): 5 s on 4 vCPUs (AMD EPYC).", "Our DFT code, HSE06 single point with band energies (14 atoms, 90 k-points, bands at 4 k-points): 2.3 min on 16 vCPUs (Intel Xeon).", "Our DFT code, r²SCAN single point with band energies (14 atoms, 90 k-points, bands at 4 k-points): 10 s on 4 vCPUs (AMD EPYC).", "Our DFT code, r²SCAN DFPT Γ-point phonons, permittivity and Born charges with their ground state (14 atoms, 200 k-points, further k-points of its own for the field's response): 98 s on 16 vCPUs (AMD EPYC).", "pydefect, finite-size charge corrections, 8 runs: 1 to 3 s each on 4 vCPUs, summing to 14 s.", "Our DFT code, r²SCAN single point, 2 runs (84 atoms, 1 k-point): 23 s and 47 s (charged cell) on 4 vCPUs (Intel Xeon).", "Its runs, timed or not, include those on the perfect crystal, and any on an element, but not those behind its hull of competing phases."]}}